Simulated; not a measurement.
{"material": "amorphous Ta₂O₅ on monolayer WS₂", "family": "amorphous insulators on monolayer channels", "design": {"channel": "WS2", "host": "Ta", "guest": null, "share": 0.4, "nitrogen": 0}, "what": "band alignment of amorphous Ta₂O₅ and monolayer WS₂, as the mean of 16 stacks", "method": "A stack is periodic, with one perfect trigonal prismatic sheet of 12 formula units between the two faces of a film of the insulator. The film was melted and quenched alone by the learned potential PET-MAD, with every mass set to 25 u, and four hydrogens on each face, which extra anions balance (two H₂O in an oxide). Restraints kept it within 21 Å, the anions apart, and each hydrogen on an anion near its face. That potential, with D3's dispersion, laid the sheet on the film and set the stack's height. Then r²SCAN+rVV10 relaxed its atoms for up to about eight steps at Γ, and r²SCAN at one other k-point lined up the sheet and the film's middle by the potentials at their atoms. The insulator's edges are medians over 6 cells of the glass alone, which PET-MAD quenched and r²SCAN relaxed. They are from PBE0 with 1/ε∞ of exact exchange, in one snapshot of PET-MAD's zero-point and 300 K vibrations. The sheet is cut from the 2H crystal, as r²SCAN+rVV10 relaxes that. Its edges are the free sheet's in HSE06, each moved as spin–orbit coupling moves r²SCAN's. The code is our DFT code, but for the crystal, the spin–orbit shifts and the glass's ε∞, which are VASP's. The optical permittivity is from r²SCAN in VASP.", "check_against_measurements": {"summary": "This method failed its check, against 20 barriers for holes by photoemission on MoS₂ and WS₂ of one or more layers. A change of insulator was 1.31 eV off (root mean square), where 0.5 was allowed and predicting no change gives 1.28. The values were 1.0 eV off, and the worst, one each of TiO₂ and ZnO, 2.5 eV. Three changes of channel on silica were 0.95 eV off, against 0.57. Six conduction edges by internal photoemission were from 0.4 eV too low to 1.4 eV too high. These figures are from before hydrogen was tethered to the anions in the melt. The channel's gap, which the barrier for electrons subtracts, is unchecked, as are the density, the permittivity and the bonds.", "properties": {}}, "caveats": ["The barriers rest on the dipoles of the film's faces, which the potential and the assumed amount of hydrogen set, and the standard errors leave that out. The potential feels no long-range field, and nothing keeps a film unpolarised. So a stack's barriers are for the film's middle, between faces whose own can differ by 2 eV. An insulator that is grown on a sheet may meet it quite differently, and its screening of the sheet's gap isn't included.", "A stack has a gap if r²SCAN gives it over 0.3 eV at its one k-point. The others are averaged in, and the mean is unsound if they are the majority.", "By our own rule, a cell is partly crystallised if its cations' strongest Bragg peak is over half a perfect crystal's. Glassy ones have 0.15 to 0.4 of it, and some lie between.", "The hybrid's gaps of these glasses can miss those of real films by about 2 eV either way. Silica's is 9.9 eV against a measured 8.9 (Afanas'ev and Stesmans, 2000).", "The quick quench leaves defects in some films, such as molecules of water, or silicon with under four anions."], "percent_of_stacks_with_a_gap": 100.0, "channel_gap_ev": 2.09, "values": {"electron_barrier_ev": 0.721, "hole_barrier_ev": 2.868, "insulator_gap_ev": 5.679, "density_g_cm3": 6.855, "optical_permittivity": 3.909}, "standard_errors_of_sampling": {"electron_barrier_ev": 0.11, "hole_barrier_ev": 0.116, "insulator_gap_ev": 0.109, "density_g_cm3": 0.17, "optical_permittivity": 0.118}, "standard_deviation_between_stacks_ev": 0.39, "with_the_glass_edges_from": {"r2scan": {"electron_barrier_ev": -0.0, "hole_barrier_ev": 1.923}, "hse06": {"electron_barrier_ev": 0.378, "hole_barrier_ev": 2.6}, "dielectric_dependent_pbe0_at_rest": {"electron_barrier_ev": 0.763, "hole_barrier_ev": 3.027}}, "partly_crystallised_but_counted_with_the_rest": {"stacks": "0 of 16", "cells_of_the_glass": "0 of 6"}, "estimate_for_four_sheets": {"how": "No such stack was calculated. Four free sheets' edges are placed by the potentials at their outermost sheet's atoms, in the monolayer's line-up. They are from a 6×6 k-mesh, which can widen the gap by about 0.1 eV.", "electron_barrier_ev": 0.756, "hole_barrier_ev": 3.249, "channel_gap_ev": 1.674}, "definitions": "The barrier for holes is the channel's valence edge less the insulator's, and that for electrons is the insulator's conduction edge less the channel's. By our own rule, the glass's valence edge passes over one filled level for every 20 anions, which in oxides usually puts it 0.2 to 0.7 eV under the highest, and with nitrogen can put it further. Its conduction edge passes over up to as many empty levels that are spread over fewer than ten atoms.", "run_times": ["r²SCAN and HSE06 on the channel in our DFT code, 2 runs (3 to 12 atoms): 22 to 28 s each on 16 vCPUs (AMD EPYC, Intel Xeon).", "melt, quench and vibrations of the glass with PET-MAD, 6 runs (98 atoms): 900 to 1,981 s each on 4 vCPUs (AMD EPYC, Intel Xeon).", "r²SCAN relaxation of the glass in our DFT code, 6 runs (98 atoms): 135 to 507 s each on 16 vCPUs (AMD EPYC, Intel Xeon).", "levels of the glass in our DFT code, once with HSE06 and twice with dielectric-dependent PBE0, 6 runs (98 atoms): 205 to 414 s each on 16 vCPUs (AMD EPYC).", "melt and quench of the film with PET-MAD, 16 runs (117 atoms): 723 to 2,313 s each on 4 vCPUs (AMD EPYC, Intel Xeon).", "relaxation of the sheet on the film with PET-MAD and D3, 16 runs (153 atoms): 281 to 653 s each on 4 vCPUs (AMD EPYC, Intel Xeon).", "r²SCAN+rVV10 relaxation of the stack in our DFT code, 16 runs (153 atoms): 56 to 257 s each on 16 vCPUs (AMD EPYC, Intel Xeon)."]}